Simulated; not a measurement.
{"material": "amorphous Ge₄₉Te₃₂Se₁₉", "nominal_atomic_percent": {"Ge": 49.0, "Se": 19.0, "Te": 32.0}, "how_its_cells_were_made": "A learned potential (a NEP) cooled 6 melts of about 100 atoms (starting temperature 1200 K) at 0.7 to 2.1 K/ps, under 0.3 GPa, and another, PET-MAD, annealed them. VASP, in r²SCAN+rVV10 without spin, then relaxed each glass's atoms and volume at 0 K. The melts were cooled under a load, which was chosen to bring six trial glasses near their measured densities. So fast a quench leaves more disorder than a real glass has, and the composition may really crystallise or unmix.", "cell": "Number 5 of 6. One cell's values scatter about the glass's.", "atoms_in_the_cell": {"Ge": 49, "Se": 19, "Te": 32}, "structure": {"method": "A learned potential's quench, last relaxed in r²SCAN+rVV10 by our DFT code.", "cubic_cell_side_angstrom": 14.227, "positions_angstrom": {"Ge": [[9.55, 11.49, 5.76], [9.12, 3.91, 4.63], [13.1, 10.64, 1.19], [2.85, 1.02, 11.17], [13.3, 7.31, 4.56], [6.36, 6.32, 4.48], [6.68, 0.13, 0.18], [8.56, 10.58, 13.06], [13.14, 12.09, 13.33], [12.81, 12.24, 7.31], [2.72, 7.49, 11.17], [4.99, 11.31, 12.23], [10.5, 5.33, 6.98], [12.39, 6.97, 6.89], [0.58, 3.56, 0.25], [3.53, 5.22, 13.67], [7.73, 3.61, 14.0], [5.75, 4.03, 5.14], [0.84, 9.21, 1.86], [1.51, 11.82, 10.22], [3.48, 3.15, 4.66], [13.89, 4.87, 3.58], [9.68, 13.7, 8.89], [5.41, 2.0, 8.35], [6.33, 7.42, 12.32], [12.42, 5.57, 10.75], [11.29, 1.86, 11.26], [9.4, 8.36, 14.07], [4.74, 4.57, 11.46], [0.45, 13.13, 3.99], [9.69, 8.19, 9.77], [6.65, 0.71, 6.1], [11.99, 10.59, 5.22], [13.21, 9.26, 9.61], [11.39, 3.11, 7.82], [4.72, 8.73, 5.99], [6.47, 12.38, 5.55], [2.94, 1.85, 2.56], [12.18, 11.32, 11.02], [7.52, 6.26, 2.35], [11.49, 8.65, 1.28], [11.69, 1.37, 6.09], [10.05, 12.98, 0.11], [0.77, 7.06, 0.36], [4.55, 12.88, 8.89], [1.73, 6.98, 6.26], [1.93, 12.74, 1.78], [2.8, 10.64, 13.31], [9.7, 1.92, 0.29]], "Se": [[7.54, 8.44, 1.47], [5.63, 6.45, 10.21], [7.99, 11.42, 3.93], [9.78, 11.25, 10.99], [8.78, 0.26, 12.8], [6.79, 9.73, 11.41], [3.5, 7.71, 7.74], [10.18, 5.69, 9.38], [3.75, 10.69, 9.91], [6.31, 4.1, 7.41], [9.8, 14.06, 6.34], [11.29, 9.0, 7.88], [2.23, 13.98, 9.09], [3.01, 10.41, 1.52], [4.07, 7.87, 13.28], [1.6, 5.16, 1.98], [6.91, 2.18, 4.03], [9.56, 5.07, 2.44], [12.63, 6.58, 0.92]], "Te": [[5.36, 13.84, 11.45], [0.84, 9.21, 12.3], [1.48, 13.0, 13.17], [3.86, 1.05, 6.22], [5.78, 4.63, 1.23], [7.23, 8.04, 6.24], [7.67, 11.37, 7.71], [11.55, 8.1, 11.76], [1.06, 5.23, 12.2], [4.02, 7.35, 3.86], [0.4, 1.36, 2.72], [4.08, 11.24, 5.69], [11.28, 4.15, 12.86], [12.35, 0.28, 14.1], [1.34, 4.13, 5.81], [14.04, 0.25, 6.36], [12.19, 12.34, 3.09], [0.64, 9.52, 4.46], [10.89, 8.35, 3.88], [11.33, 2.54, 3.84], [0.69, 10.75, 7.84], [8.77, 0.12, 2.1], [3.07, 2.39, 14.19], [8.86, 5.85, 12.84], [6.68, 2.86, 11.72], [4.24, 13.82, 2.54], [0.14, 6.6, 8.57], [13.29, 3.06, 9.65], [6.3, 11.66, 0.42], [3.28, 3.34, 9.62], [12.45, 13.64, 9.63], [9.35, 2.21, 9.24]]}}, "density": {"method": "The volume that VASP's r²SCAN+rVV10 gave after the learned potential's quench.", "known_error": "It was about 4% under the measured density in 32 chalcogenide glasses and films.", "g_per_cm3": 5.27}, "thermal_conductivity": {"method": "Calculated by the harmonic theory of Allen and Feldman, in r²SCAN+rVV10 without spin, by our plane-wave PAW DFT code. That relaxed the cell's atoms again at its volume, to 0.003 eV/Å, and found its force constants by perturbation theory, at 300 eV and Γ. They were interpolated to 4×4×4 wavevectors. The long-ranged forces of the Born charges are left out in this cell, where the filled and empty levels at that k-point, which may be a defect's, lie within 0.5 eV, and the levels there are smeared by 0.05 eV. A mode's diffusivity sums its couplings to the others by the heat flux, and we gave that sum's delta function a Gaussian's standard deviation of 0.37 meV, which is four spacings of the lower half of the modes. The modes have Bose–Einstein statistics, and the structure is frozen at every temperature. Anharmonicity, the long free paths of sound waves, any electrons' heat and a film's interfaces are left out.", "known_error": "It usually reads low, and it failed its check on changes. For about 35 chalcogenide glasses and films at room temperature, it gave a median of about 0.75 of the measured value, and 0.6 to 1.15 for eight in ten. Most bulk selenides read about 0.7, as did Ge₂Sb₂Te₅, the best-measured film, while one laboratory's films and two Te-rich glasses mostly read high. It followed the changes among bulk Ge–Ga–Se glasses, but among like tellurides it did worse than assuming none. Other temperatures are unchecked, and many such glasses soften or crystallise below 600 K.", "at_300_k_w_per_m_k": 0.181, "along_x_y_and_z_at_300_k_w_per_m_k": [0.166, 0.207, 0.169], "by_temperature_w_per_m_k": {"100 K": 0.165, "150 K": 0.174, "200 K": 0.178, "250 K": 0.18, "300 K": 0.181, "400 K": 0.182, "500 K": 0.182, "600 K": 0.182}}, "notes_on_the_results": {"remarks": ["1 of the 6 melts showed Bragg peaks at first, and ended amorphous only when cooled again, faster."]}, "run_times": ["r²SCAN+rVV10 relaxation, perturbation theory and Allen–Feldman sums in our DFT code (100 atoms): 1,104 s on 16 vCPUs (AMD EPYC)."]}